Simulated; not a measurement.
{"formula": "KNa2AcBr6", "space_group": "R3", "property": "orbital make-up of the electronic states", "method": {"name": "r²SCAN+rVV10, with Löwdin's projections of the states", "program": "our DFT code", "known_error": "In our tests on 61 crystals, our DFT code and VASP agreed within 0.05 eV on a centre and 1 point on a share nine times in ten, but another choice of orbitals often changes a share by 10 to 60% of itself, and typically moves a centre by 0.1 eV, or by 0.3 for an early metal's d and 0.7 for a metal's p."}, "notes": ["Our DFT code projects the states on free atoms' orbitals, made orthogonal by Löwdin's method, and our own script averages over energy, so counts and shares are approximate.", "A shell's centre is the mean energy of the middle 80% of its filled states, over all its element's atoms, and its marks are the means around their 10% and 90% points. Its count includes its share of the bonds, so a formally empty shell has one too.", "Energies are from the valence-band top, and states are counted down to −12 eV, or −17 for K 3p, Ac 6d and Br 4p. A shell may have gaps between its marks, so its centre is a mean and needn't be a level. Weight in a distant band can pull a mark far out, and the centre too.", "The shares of the highest filled and the lowest empty state are means over any states that are degenerate with them. Those within 0.3 eV can differ, since a flatter band nearby can outweigh that state.", "The d shell of Ac is wide enough to take in part of the neighbours' states, so its weight in the filled states can be too high.", "The f shell of Ac is empty in the free atom, so its count is mixed in from other states, and its weight in the filled states depends much on the projection.", "These states are calculated without spin–orbit coupling, which would split Br 4p.", "The remaining notes are on the crystal's structure and ground state.", "The gap of a halide in r²SCAN+rVV10 is typically 25 to 35% too narrow, by our tests.", "With spin–orbit coupling a gap in r²SCAN+rVV10 is usually too narrow, so it needn't be nearer the real one than the gap without."], "caution": "Some of these results are doubtful; see the notes after them.", "structure": {"cell": {"a": 7.643, "c": 20.312}, "sites": [["K", "3a", 0, 0, 0], ["Na", "3a", 0, 0, 0.2043], ["Na", "3a", 0, 0, 0.7113], ["Ac", "3a", 0, 0, 0.5128], ["Br", "9b", 0.0321, 0.3465, 0.7819], ["Br", "9b", 0.0675, 0.7193, 0.2805]], "relaxed_in": "r²SCAN+rVV10", "starting_structure": "a calculated one from the Alexandria database"}, "values": {"filled_shells": {"K 3p": {"electrons_per_atom": 6.0, "centre_eV": -11.42, "lower_mark_eV": -11.6, "upper_mark_eV": -11.4}, "Ac 6d": {"electrons_per_atom": 1.6, "centre_eV": null, "lower_mark_eV": null, "upper_mark_eV": -0.7}, "Ac 5f": {"electrons_per_atom": 0.4, "centre_eV": -0.64, "lower_mark_eV": -1.5, "upper_mark_eV": -0.1}, "Br 4p": {"electrons_per_atom": 5.5, "centre_eV": -0.78, "lower_mark_eV": -1.7, "upper_mark_eV": -0.1}}, "shares_within_0.3_eV_of_the_valence_band_top_percent": {"Br 4p": 97, "Ac 5f": 1, "the rest": 1}, "shares_within_0.3_eV_of_the_conduction_band_bottom_percent": {"Ac 6d": 6, "Br 4p": 3, "Ac 5f": 2, "the rest": 89}, "shares_of_the_highest_filled_state_percent": {"Br 4p": 98, "Ac 5f": 1, "the rest": 1}, "shares_of_the_lowest_empty_state_percent": {"Ac 6d": 2, "Ac 5f": 2, "Br 4p": 1, "the rest": 96}}, "ground_state": {"method": "r²SCAN+rVV10", "program": "our DFT code", "energy_above_hull_meV_per_atom": 70, "magnetic_order": "none"}, "notes_on_the_results": {"notes": ["Part of Ac 6d lies far down, among the s bands, which pull its lower mark down to −13.0 eV, and can pull its centre too, which comes out at −2.97 eV, so neither is given as a value.", "The highest energy at which K 3p holds most of the states is −11.38 eV, and the next band begins 9.30 eV above that.", "The rest of the states lies in shells that aren't named, such as most elements' outer s, or in no orbital, as between the atoms. At the conduction-band bottom it is so large that the named shells are a poor description. Most metals' empty p shells aren't projected on, so their neighbours' counts and shares take in part of that weight."]}, "run_times": {"this_property": ["Our DFT code, r²SCAN+rVV10 single point with density of states (10 atoms, 4×4×4 k-mesh, 9×9×9 k-mesh for the density of states): 55 s on 16 vCPUs (Intel Xeon)."]}}